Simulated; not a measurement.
{"formula": "AlCrTaO6", "space_group": "P4_2nm", "property": "magnetic ordering temperature, exchange couplings and magnons", "method": {"name": "r²SCAN+U (U = 1 eV on Cr) fit to collinear orders' energies, with a classical Monte Carlo", "program": "The DFT code and UppASD 6.0.2", "known_error": "On oxides and fluorides with a U it was mostly too low, and came within a quarter of the measured ordering temperature for 7 of 9 in our first test but only 1 of 11 in a second, where it gave 0.1 to 2 times the measured one, and it was far too high for a ferromagnetic iodide."}, "notes": ["The couplings are from the energies of collinear orders, with the relaxed crystal held. 14 runs were made, in cells of up to 36 atoms. The k-meshes have 50 to 100 points.", "The Curie–Weiss temperature is much rougher than an ordering temperature, and can have the wrong sign where couplings compete.", "A coupling's neighbours are the number of such pairs that an atom of its first site has, on average.", "With the same couplings, quantum spins S would have mean-field and Curie–Weiss temperatures (S + 1)/S times as large as these classical ones.", "With a U the couplings and magnons may still be too strong. Classical spins order too low, which can hide that in the temperature.", "The values leave out spin–orbit coupling.", "The remaining notes are on the crystal's structure and ground state.", "r²SCAN+U can choose the wrong magnetic order, or give one to a crystal that really has none."], "structure": {"cell": {"a": 4.515, "c": 8.84}, "sites": [["Al", "2a", 0, 0, 0], ["Cr", "2a", 0, 0, 0.331], ["Ta", "2a", 0, 0, 0.6618], ["O", "4c", 0.1904, 0.1904, 0.165], ["O", "4c", 0.2019, 0.2019, 0.8368], ["O", "4c", 0.2029, 0.2029, 0.4971]], "relaxed_in": "r²SCAN+U (U = 1 eV on Cr)", "starting_structure": "a calculated one from the Alexandria database"}, "values": {"curie_temperature_K": 19, "mean_field_temperature_K": 25, "curie_weiss_temperature_K": 25, "model_keeps_the_order": true, "magnon_bandwidth_meV": 12, "spin_wave_stiffness_meV_Å2": 26, "exchange_stiffness_pJ_per_m": 0.23, "mean_spins_with_what_they_induce_μB": {"Cr": 2.0}, "chief_couplings": [{"pair": "Cr–Cr", "distance_Å": 4.52, "neighbours": 4, "J_meV": 0.2}, {"pair": "Cr–Cr", "distance_Å": 5.45, "neighbours": 4, "J_meV": 1.24}, {"pair": "Cr–Cr", "distance_Å": 5.45, "neighbours": 4, "J_meV": 0.24}, {"pair": "Cr–Cr", "distance_Å": 6.39, "neighbours": 2, "J_meV": -0.08}, {"pair": "Cr–Cr", "distance_Å": 8.84, "neighbours": 2, "J_meV": -0.02}]}, "ground_state": {"method": "r²SCAN+U", "program": "dft", "energy_above_hull_meV_per_atom": 59, "magnetic_order": "ferromagnetic"}, "notes_on_the_results": {"notes": ["They are fitted to E = −Σ J e·e over pairs of unit vectors, so a positive J favours parallel spins. There are 5 couplings, out to 8.8 Å, which take in those of longer bonds. The fit has no separate term for 3 bonds within that reach, the shortest at 6.39 Å, so their couplings are either missing or taken in by others. The fit misses the energies by 0.02 meV per spin, where those energies span 5.9 meV per spin.", "All of one atom's couplings add up to: Cr +6.52 meV.", "In the model this order is stable against every small turn, so no spiral, canting or other order lies lower.", "The magnons are from linear spin-wave theory without anisotropy. Their stiffness is the geometric mean of three principal values that run from 18 to 56 meV Å².", "The remaining notes are on the crystal's structure and ground state.", "In our tests on oxides of tetravalent or pentavalent Cr, so narrow a gap in r²SCAN with a U was typically a quarter of HSE06's. So it may be several times too narrow, though the only one that we could set against measurement was too wide."]}, "run_times": {"this_property": ["r²SCAN+U single point, 2 runs (18 atoms, 100 k-points, spin-polarised): 20 to 31 s each on 4 vCPUs (AMD EPYC).", "r²SCAN+U single point, 12 runs (36 atoms, spin-polarised): from 18 s (50 k-points) to 43 s (60 k-points) on 16 vCPUs (AMD EPYC), summing to 5.5 min.", "UppASD, classical Heisenberg Monte Carlo temperature scan with the model's ground state and spin waves (2 spins and 16 couplings per cell, supercells of some thousands of spins): 14 s on 16 vCPUs (Intel Xeon).", "Together these used 94 vCPU-minutes."]}}